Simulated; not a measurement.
{"formula": "Mo6FeRh3N2", "space_group": "P2_1", "property": "relaxed structure and formation energy", "method": {"name": "r²SCAN", "program": "dft", "known_error": "On magnetic metals in our tests, it missed measured formation enthalpies by 0.08 eV per atom and volumes by 2% on average. Its competing phases and elements may have used any of our builds. Put on one zero, their energies agreed within 0.13 meV per atom in nine of ten, but about one magnetic run in fifty ended in another state."}, "notes": ["A learned potential took the relaxation's first steps, and DFT finished it. No distortion of lower symmetry was looked for, except any that an order of spins or orbitals brings, so the crystal may be unstable against one.", "The hull is built from a list of measured and predicted phases of these elements, in the same method. Most of those were relaxed by a learned potential and then loosely by DFT, which in a few left the potential's cell as it was.", "In our tests the cohesive energies of 22 transition metals missed by 0.4 eV per atom on average, and a compound carries its elements' errors in proportion.", "The states at the Fermi level are averaged over about 0.1 eV.", "A label such as Mo1 counts that element's sites, in the structure's order.", "Our list of phases has no other structure of this formula, so none was compared.", "The relaxed crystal is itself among the listed phases, one from the Materials Project.", "r²SCAN can give a metal moments that are too large, or that the real one lacks, and can choose the wrong order."], "values": {"formation_energy_eV_per_atom": -0.275, "energy_above_hull_meV_per_atom": 12, "cohesive_energy_eV_per_atom": 5.64, "band_gap_eV": 0.0, "states_at_fermi_level_per_eV_per_atom": 0.75, "unenhanced_sommerfeld_coefficient_mJ_per_K2_per_mol_of_atoms": 1.77, "density_g_per_cm3": 10.35, "volume_Å3_per_atom": 12.94, "magnetic_order": "ferromagnetic", "kind_of_order_is_decided_in_this_method": true, "net_moment_μB_per_formula_unit": 3.9, "dimensions_of_bonding": 3, "is_polar": true, "nearest_neighbours_Å": {"Mo–N": 2.1, "Fe–Rh": 2.46, "Rh–Rh": 2.58}, "neighbours": {"Mo1, Mo4 and Mo5": "2 N at 2.12 to 2.14 Å (156 to 157° apart), 4 Rh at 2.73 to 2.89 Å, 2 Fe at 2.79 to 2.93 Å and 6 Mo at 2.80 to 2.94 Å", "Mo2, Mo3 and Mo6": "2 N at 2.10 to 2.13 Å (154 to 156° apart), 5 Rh at 2.74 to 2.92 Å, 6 Mo at 2.79 to 2.91 Å and 1 Fe at 2.83 to 2.91 Å", "Fe": "3 Rh (1 at 2.46 and 2 at 2.48 Å) and 9 Mo at 2.79 to 2.93 Å", "Rh1": "1 Fe at 2.46 Å, 2 Rh at 2.59 Å and 9 Mo at 2.73 to 2.92 Å", "Rh2": "3 Rh (1 at 2.58 and 2 at 2.59 Å) and 9 Mo at 2.73 to 2.89 Å", "Rh3": "2 Fe at 2.48 Å, 1 Rh at 2.58 Å and 9 Mo at 2.75 to 2.92 Å", "N1 and N2": "6 Mo at 2.10 to 2.14 Å"}, "lowest_mixture_of_other_formulas": [{"formula": "Mo5N6", "space_group": "P6_3/mcm", "share_of_atoms": 0.306, "formation_energy_eV_per_atom": -0.595, "structure_is_by_analogy": true}, {"formula": "MoRh2", "space_group": "Pnma", "share_of_atoms": 0.3, "formation_energy_eV_per_atom": -0.256, "structure_is_from": "Alexandria"}, {"formula": "Mo", "share_of_atoms": 0.261}, {"formula": "Fe5Rh3", "space_group": "Cmmm", "share_of_atoms": 0.133, "formation_energy_eV_per_atom": -0.212, "structure_is_from": "Alexandria"}], "energy_above_that_mixture_meV_per_atom": 12}, "structure": {"cell": {"a": 6.767, "b": 6.776, "c": 6.776, "beta": 90.72}, "sites": [["Mo", "2a", 0.0429, 0, 0.051], ["Mo", "2a", 0.1238, 0.3271, 0.3002], ["Mo", "2a", 0.1981, 0.582, 0.6265], ["Mo", "2a", 0.2925, 0.6734, 0.1302], ["Mo", "2a", 0.3799, 0.9226, 0.7928], ["Mo", "2a", 0.4535, 0.2465, 0.5452], ["Fe", "2a", 0.3213, 0.3087, 0.9347], ["Rh", "2a", 0.0706, 0.1893, 0.6972], ["Rh", "2a", 0.1893, 0.9382, 0.4355], ["Rh", "2a", 0.4383, 0.0605, 0.1775], ["N", "2a", 0.1265, 0.7544, 0.8747], ["N", "2a", 0.3724, 0.5, 0.3801]], "relaxed_in": "r²SCAN", "before_relaxation": {"source": "a calculated one from the Materials Project", "space_group": "P2_1", "cell": {"a": 6.796, "b": 6.796, "c": 6.811, "beta": 90.07}, "sites": [["Mo", "2a", 0.0406, 0, 0.0502], ["Mo", "2a", 0.1288, 0.3304, 0.2919], ["Mo", "2a", 0.2034, 0.5809, 0.6264], ["Mo", "2a", 0.3014, 0.6734, 0.1227], ["Mo", "2a", 0.3769, 0.93, 0.7982], ["Mo", "2a", 0.4497, 0.2529, 0.5487], ["Fe", "2a", 0.3168, 0.314, 0.938], ["Rh", "2a", 0.0687, 0.1903, 0.699], ["Rh", "2a", 0.1879, 0.94, 0.4362], ["Rh", "2a", 0.4412, 0.0657, 0.1789], ["N", "2a", 0.1262, 0.7539, 0.8738], ["N", "2a", 0.3756, 0.5041, 0.3766]]}}, "notes_on_the_results": {"notes": ["The formation energy is relative to bcc Mo, ferromagnetic bcc Fe, fcc Rh and N₂ molecules."]}, "run_times": {"relaxation_and_ground_state": ["The learned potential PET-OMat, first guess at the structure, which DFT may not use (24 atoms): 8 s on 4 vCPUs (Intel Xeon).", "r²SCAN single point, 19 runs: from 24 s (24 atoms, 36 k-points, spin-polarised) to 11 min (96 atoms, 72 k-points, spin-polarised) on 16 vCPUs, summing to 46 min.", "r²SCAN relaxation, 2 runs (spin-polarised): 2.6 min (48 atoms, 72 k-points, 4 steps) and 2.7 min (24 atoms, 128 k-points, 6 steps) on 16 vCPUs (Intel Xeon).", "r²SCAN single point with band energies (24 atoms, 288 k-points, bands at 236 k-points, spin-polarised): 5.0 min on 16 vCPUs (Intel Xeon).", "Together these used 15 vCPU-hours."]}}